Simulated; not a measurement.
{"formula": "Cs3PbGe2Br9", "space_group": "P-3m1", "property": "refractive index and optical absorption", "method": {"name": "r²SCAN+rVV10 by independent particles, moved to HSE06's gap, without excitons, local fields, phonons or spin–orbit coupling", "program": "dft", "known_error": "In our tests on 54 crystals with direct gaps over 1.2 eV, it missed the refractive index measured below the gap by 3% on average, while Abbe numbers were about a quarter too high, and absorption near the edge was often only half the measured."}, "notes": ["The onsets share the error of HSE06's gap. In our tests on 56 compounds of Tl, Pb or Bi, HSE06 without spin–orbit coupling missed the measured gap by 0.5 eV on average, and was usually too wide.", "If this is a halide perovskite, its gap with the coupling is far too narrow: in our tests by 0.5 eV with germanium, and in static cubic cells by 1.1 to 2.1 with tin and 1.5 with lead.", "The remaining notes are on the crystal's structure and ground state.", "The ground state's two gaps alone don't show whether spin–orbit coupling has inverted the bands.", "Without spin–orbit coupling, the gap in r²SCAN+rVV10 of a compound of Pb, Bi or Po can be far wider than the real one, as it is in PbTe and Bi₂Te₃.", "With spin–orbit coupling a gap in r²SCAN+rVV10 is usually too narrow, unless the bands are inverted, so it needn't be nearer the real one than the gap without."], "caution": "Some of these results are doubtful; see the notes after them.", "structure": {"cell": {"a": 7.94, "c": 9.739}, "sites": [["Cs", "1a", 0, 0, 0], ["Cs", "2d", "1/3", "2/3", 0.3289], ["Pb", "1b", 0, 0, 0.5], ["Ge", "2d", "1/3", "2/3", 0.8425], ["Br", "3e", 0.5, 0, 0], ["Br", "6i", 0.1732, 0.8268, 0.6761]], "relaxed_in": "r²SCAN+rVV10", "starting_structure": "a calculated one from the Alexandria database"}, "values": {"refractive_index_at_long_wavelengths": 2.41, "electronic_permittivity": 5.79, "refractive_index_at_589_nm": 2.73, "birefringence_at_long_wavelengths": 0.004, "birefringence_at_589_nm": 0.004, "abbe_number": null, "onset_of_direct_absorption_at_1_per_μm_eV": 1.31, "onset_above_band_gap_eV": 0.04, "onset_of_direct_absorption_at_10_per_μm_eV": 2.23, "direct_absorption_at_589_nm_per_μm": 8.2, "efficiency_of_an_ideal_solar_cell_0.5_μm_thick_by_direct_absorption_percent": 31.4}, "ground_state": {"method": "r²SCAN+rVV10", "program": "dft", "energy_above_hull_meV_per_atom": 18, "magnetic_order": "none"}, "notes_on_the_results": {"notes": ["Every transition is moved up by 0.30 eV, which makes the least direct gap 1.27 eV, as in HSE06. That is also its band gap.", "The transition across r²SCAN+rVV10's least direct gap, at A, is allowed: its Kane energy 2|p|²/m is 10.94 eV, as a mean over polarisations. That is summed over the 3 transitions within about 0.03 eV of the lowest.", "The polarisations' onsets lie close together: their spread, from where one reaches 1 per μm to where all do, is 0.01 eV.", "Up to 8 eV, the mean ε₂, smoothed by 0.1 eV, has peaks of 5.5 at 2.9 eV, 5.2 at 4.0 eV and 4.3 at 4.9 eV.", "Light of 589 nm lies above the direct gap, so the index there is the real part of a complex one, which we haven't tested and which can change fast with the wavelength. The mean index rises by 0.1284 from 656 to 486 nm, for an Abbe number of 13.5, which doesn't count, since the crystal absorbs at or near those wavelengths.", "Sunlight (AM1.5G) offers 36.6 mA/cm² above the band gap of 1.27 eV, of which a film 500 nm thick on a mirror, with no reflection at its front, absorbs 34.9. With only the radiative loss of a perfect absorber with that gap, a film's efficiency would be 31.4%.", "Spin–orbit coupling, which is left out, narrows the least direct gap by 0.61 eV, and may move the onsets by as much. The absorption at 589 nm could then be much stronger. A solar cell's efficiency could be far from this one."]}, "run_times": {"this_property": ["HSE06 single point with band energies (15 atoms, 36 k-points, bands at 1 k-point): 44 s on 16 vCPUs (Intel Xeon).", "r²SCAN+rVV10 single point with independent-particle optics (15 atoms, 100 k-points, 157 bands, k·p interpolation between the k-points): 52 s on 16 vCPUs (Intel Xeon).", "r²SCAN+rVV10 single point with independent-particle optics (15 atoms, 100 k-points, 1 k-point for the optics, 26 empty bands): 19 s on 16 vCPUs (Intel Xeon).", "Together these used 31 vCPU-minutes."]}}